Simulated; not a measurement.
{"formula": "Rb3Tb2YO6", "space_group": "C2/m", "property": "relaxed structure and formation energy", "method": {"name": "r²SCAN", "program": "our DFT code", "known_error": "On compounds of trivalent lanthanides with 4f in the core in our tests, it missed measured volumes by 1.5% and five formation enthalpies by 0.1 eV per atom on average. Its competing phases and elements may have used any of our builds. Put on one zero, their energies agreed within 0.13 meV per atom in nine of ten, but about one magnetic run in fifty ended in another state."}, "notes": ["A learned potential took the relaxation's first steps, and DFT finished it. No distortion of lower symmetry was looked for, except any that an order of spins or orbitals brings, so the crystal may be unstable against one.", "The hull is built from a list of measured and predicted phases of these elements, in the same method. Most of those were relaxed by a learned potential and then loosely by DFT, which in a few left the potential's cell as it was.", "A label such as Rb1 counts that element's sites, in the structure's order.", "Our list of phases has no other structure of this formula, so none was compared.", "Tb is calculated as trivalent, with its 4f electrons held in the core, so their moment and levels are left out. Its PAW file is pslibrary's, regenerated with an added f projector that was set by agreement with VASP.", "Holding 4f in the core leaves false steps in formation energy from one lanthanide to the next. In our tests against measurement, and relative to La₂O₃, the sesquioxides in plain r²SCAN are bound too weakly by 0.4 eV for each Pr, 0.25 for Nd and 0.1 for Sm, and too strongly by up to 0.1 for Tb to Er and 0.2 for Tm. Gd's and Lu's, with 4f in the valence, are 0.15 and 0.2 too weak on that scale. The steps are smaller in alloys. The energy above the hull mostly cancels these steps. A frozen 4f shell overstates the lanthanides' contraction. In our r²SCAN tests against measured cells, insulators' volumes were typically 2% too large with Pr or Nd and 1 to 2% too small with Dy to Tm, against 0.5% too large with Y, La or Lu. Tb's filled 4f level can really lie above the anions' bands, and narrow the gap greatly. Tb₂O₃'s measured optical gap is 3.8 eV (quoted by Gillen et al., arXiv:1208.0503), while in our test HSE06 gave 5.1 with Tb's 4f shell frozen.", "The gap in r²SCAN is usually too narrow, unless a real 4f level lies inside it."], "values": {"formation_energy_eV_per_atom": -2.952, "energy_above_hull_meV_per_atom": 0, "band_gap_eV": 4.08, "gap_is_direct": false, "least_direct_gap_eV": 4.15, "density_g_per_cm3": 6.1, "volume_Å3_per_atom": 17.23, "magnetic_order_without_4f_moments": "none", "dimensions_of_bonding": 3, "is_polar": false, "nearest_neighbours_Å": {"Y–O": 2.31, "Tb–O": 2.33, "Rb–O": 2.92}, "neighbours": {"Rb1": "6 O at 2.92 Å", "Rb2": "6 O at 2.92 Å", "Tb": "6 O at 2.33 Å [TbO₆ octahedron, angles 82 to 98°]", "Y": "6 O (4 at 2.31 and 2 at 2.32 Å) [YO₆ octahedron, angles 83 to 97°]", "O1": "1 Y at 2.32 Å, 2 Tb at 2.33 Å and 3 Rb at 2.92 Å", "O2": "1 Y at 2.31 Å, 2 Tb at 2.33 Å and 3 Rb at 2.92 Å"}, "shortest_distances_of_other_pairs_Å": {"Rb–Rb": 3.49, "Tb–Tb": 3.49, "Tb–Y": 3.49, "Rb–Tb": 3.83, "Rb–Y": 3.83}, "lowest_mixture_of_other_formulas": [{"formula": "RbTbO2", "space_group": "R-3m", "share_of_atoms": 0.667, "formation_energy_eV_per_atom": -2.951, "structure_is_by_analogy": true}, {"formula": "RbYO2", "space_group": "R-3m", "share_of_atoms": 0.333, "formation_energy_eV_per_atom": -2.955, "structure_is_from": "the Materials Project"}], "energy_above_that_mixture_meV_per_atom": 0}, "structure": {"cell": {"a": 6.054, "b": 10.485, "c": 6.82, "beta": 107.21}, "sites": [["Rb", "2a", 0, 0, 0], ["Rb", "4g", 0, 0.3333, 0], ["Tb", "4h", 0, 0.1667, 0.5], ["Y", "2d", 0, 0.5, 0.5], ["O", "4i", 0.2268, 0, 0.6765], ["O", "8j", 0.2248, 0.334, 0.6764]], "relaxed_in": "r²SCAN", "before_relaxation": {"source": "a calculated one from the Alexandria database", "space_group": "C2/m", "cell": {"a": 6.112, "b": 10.586, "c": 6.877, "beta": 107.23}, "sites": [["Rb", "2a", 0, 0, 0], ["Rb", "4g", 0, 0.3334, 0], ["Tb", "4h", 0, 0.1666, 0.5], ["Y", "2d", 0, 0.5, 0.5], ["O", "4i", 0.226, 0, 0.676], ["O", "8j", 0.225, 0.3337, 0.676]]}}, "notes_on_the_results": {"notes": ["Through its 6 O, Tb shares edges with 3 Tb and 3 Y. Through its 6 O, Y shares edges with 6 Tb. That count leaves out Rb.", "The formation energy is relative to bcc Rb, hcp Tb (taken without spin, though weak 5d moments would lower that metal by about 20 meV per atom in r²SCAN with 4f frozen), hcp Y (ferromagnetic in r²SCAN, unlike the real metal; the moments lower that metal by about 40 meV per Y atom) and O₂ molecules.", "No moments survive from a start with parallel spins.", "The band gap is indirect, from Γ to the zone-boundary point k = (0.5, 0.5, −0.5). The least direct gap lies at the zone-boundary point k = (0.5, 0.5, −0.5). Here k is in the reciprocal axes of the conventional cell."]}, "run_times": {"relaxation_and_ground_state": ["The learned potential PET-OMat, first guess at the structure, which DFT may not use (12 atoms): 11 s on 4 vCPUs (AMD EPYC).", "Our DFT code, r²SCAN single point, 2 runs (12 atoms): 22 s (180 k-points) and 23 s (48 k-points, spin-polarised) on 4 vCPUs (Intel Xeon).", "Our DFT code, r²SCAN relaxation (12 atoms, 48 k-points, 5 steps): 20 s on 4 vCPUs (Intel Xeon).", "Our DFT code, r²SCAN single point with band energies (12 atoms, 48 k-points, bands at 97 k-points): 8 s on 16 vCPUs (Intel Xeon).", "Our DFT code, r²SCAN single point with band energies, 2 runs (12 atoms, 48 k-points): 24 s (bands at 59 k-points) and 30 s (bands at 56 k-points) on 4 vCPUs (Intel Xeon).", "Together these used 11 vCPU-minutes."]}}